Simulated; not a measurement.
{"formula": "Bi3Ni18AsS16", "space_group": "I4/mmm", "property": "relaxed structure and formation energy", "method": {"name": "r²SCAN", "program": "our DFT code", "known_error": "On compounds other than oxides and halides in our tests, it missed measured formation enthalpies by 0.06 eV per atom and volumes by 1.6% on average. Its competing phases and elements may have used any of our builds. Put on one zero, their energies agreed within 0.13 meV per atom in nine of ten, but about one magnetic run in fifty ended in another state."}, "notes": ["A learned potential took the relaxation's first steps, and DFT finished it. No distortion of lower symmetry was looked for, except any that an order of spins or orbitals brings, so the crystal may be unstable against one.", "The values with spin–orbit coupling rest on a further run, with no atom moved. All the others leave it out. In our tests on six compounds, our DFT code and VASP differed by 0.01 eV per atom on average in the coupling's effect on the formation energy.", "The hull is built from a list of measured and predicted phases of these elements, in the same method. Most of those were relaxed by a learned potential and then loosely by DFT, which in a few left the potential's cell as it was.", "In our tests the cohesive energies of 22 transition metals missed by 0.4 eV per atom on average, and a compound carries its elements' errors in proportion.", "Without spin–orbit coupling, which lowers free atoms of Tl, Pb, Bi and Po, the cohesive energy is too high.", "The states at the Fermi level are averaged over about 0.1 eV.", "A label such as Bi1 counts that element's sites, in the structure's order.", "Our list of phases has no other structure of this formula, so none was compared."], "values": {"formation_energy_eV_per_atom": -0.416, "energy_above_hull_meV_per_atom": 17, "cohesive_energy_eV_per_atom": 4.12, "band_gap_eV": 0.0, "states_at_fermi_level_per_eV_per_atom": 0.26, "unenhanced_sommerfeld_coefficient_mJ_per_K2_per_mol_of_atoms": 0.62, "density_g_per_cm3": 6.73, "volume_Å3_per_atom": 14.75, "magnetic_order": "none", "formation_energy_with_spin_orbit_eV_per_atom": -0.405, "band_gap_with_spin_orbit_eV": 0.0, "states_at_fermi_level_with_spin_orbit_per_eV_per_atom": 0.27, "dimensions_of_bonding": 3, "is_polar": false, "nearest_neighbours_Å": {"Ni–S": 2.22, "Ni–As": 2.46, "Bi–Ni": 2.69}, "neighbours": {"Bi1": "8 Ni at 2.82 Å [distorted cube]", "Bi2": "2 Ni at 2.69 Å and 4 S at 2.79 Å", "Ni1": "4 S at 2.28 Å and 2 Bi at 2.69 Å [NiS₄ square, angles 86 to 94°]", "Ni2": "4 S (2 at 2.25 and 2 at 2.36 Å), 1 As at 2.46 Å and 3 Ni (1 at 2.61, 1 at 2.66 and 1 at 2.75 Å)", "Ni3": "4 S (2 at 2.22 and 2 at 2.25 Å), 3 Ni (1 at 2.66, 1 at 2.70 and 1 at 2.75 Å) and 1 Bi at 2.82 Å [NiS₄ square, angles 73 to 96°]", "As": "8 Ni at 2.46 Å", "S1": "5 Ni (2 at 2.25, 1 at 2.28 and 2 at 2.36 Å)", "S2": "4 Ni (2 at 2.22 and 2 at 2.25 Å) and 1 Bi at 2.79 Å"}, "lowest_mixture_of_other_formulas": [{"formula": "NiS", "space_group": "P6_3/mmc", "share_of_atoms": 0.673, "formation_energy_eV_per_atom": -0.486}, {"formula": "Ni3Bi2S2", "space_group": "C2/m", "share_of_atoms": 0.236, "formation_energy_eV_per_atom": -0.318, "structure_is_from": "the Materials Project"}, {"formula": "Ni11As8", "space_group": "P4_12_12", "share_of_atoms": 0.062, "formation_energy_eV_per_atom": -0.309, "structure_is_from": "the Materials Project"}, {"formula": "Bi2S3", "space_group": "Pnma", "share_of_atoms": 0.029, "formation_energy_eV_per_atom": -0.427, "structure_is_from": "the Materials Project"}], "energy_above_that_mixture_meV_per_atom": 17}, "measured": ["Measured at an unlisted temperature: a = 10.271 Å and c = 10.807 Å (The Canadian Mineralogist 27, 137, 1989; COD 9004197). The relaxed volume is 1.7% smaller. In the measured cell, the relaxed fractional coordinates put every atom within 0.03 Å of its measured place.", "Measured: density 6.35 g/cm³ (arsenohauchecornite, tetragonal, directly measured, natural mineral).", "Measured: density 6.52 g/cm³ (arsenohauchecornite).", "Measured: density 6.52 g/cm³ (arsenohauchecornite, tetragonal, calculated from X-ray cell).", "Measured: volume 15.00 Å³/atom (diffraction)."], "structure": {"cell": {"a": 10.212, "c": 10.751}, "sites": [["Bi", "2a", 0, 0, 0], ["Bi", "4d", 0, 0.5, 0.25], ["Ni", "4c", 0, 0.5, 0], ["Ni", "16m", 0.1445, 0.1445, 0.3788], ["Ni", "16m", 0.1714, 0.1714, 0.1256], ["As", "2b", 0, 0, 0.5], ["S", "16l", 0.1632, 0.3479, 0], ["S", "16n", 0, 0.2269, 0.2412]], "relaxed_in": "r²SCAN", "before_relaxation": {"source": "a measured one from the Crystallography Open Database", "space_group": "I4/mmm", "cell": {"a": 10.271, "c": 10.807}, "sites": [["Bi", "2a", 0, 0, 0], ["Bi", "4d", 0, 0.5, 0.25], ["Ni", "4c", 0, 0.5, 0], ["Ni", "16m", 0.145, 0.145, 0.3792], ["Ni", "16m", 0.1711, 0.1711, 0.1252], ["As", "2b", 0, 0, 0.5], ["S", "16l", 0.1613, 0.3493, 0], ["S", "16n", 0, 0.2287, 0.2415]]}}, "notes_on_the_results": {"notes": ["Through its 4 S, Bi2 shares corners with 16 Ni. Through its 4 S, Ni1 shares corners with 16 Ni (Ni–S–Ni 125 to 126°). Through its 1 As and 4 S, Ni2 shares a face with 1 Ni, edges with 5 Ni, and corners with 2 Bi and 8 Ni (Ni–As/S–Ni 106 to 180°). Through its 4 S, Ni3 shares edges with 4 Ni, and corners with 2 Bi and 6 Ni (Ni–S–Ni 104 to 142°).", "The formation energy is relative to rhombohedral Bi, ferromagnetic fcc Ni, black As (not its usual form) and orthorhombic S₈.", "The relaxed crystal is itself among the listed phases, one from the Materials Project, and the Materials Project or the COD lists a sample in its space group.", "No lower state came from starting with parallel or opposed spins."]}, "run_times": {"relaxation_and_ground_state": ["The learned potential PET-OMat, first guess at the structure, which DFT may not use (38 atoms): 9 s on 4 vCPUs (Intel Xeon).", "Our DFT code, r²SCAN single point, 10 runs: from 14 s (38 atoms, 4×4×4 k-mesh, light settings) to 2.1 min (76 atoms, 32 k-points, spin-polarised, light settings) on 16 vCPUs (AMD EPYC), summing to 7.2 min.", "Our DFT code, r²SCAN relaxation (38 atoms, 72 k-points, 5 steps): 17 s on 16 vCPUs (AMD EPYC).", "Our DFT code, r²SCAN single point with band energies (38 atoms, 96 k-points, bands at 56 k-points): 23 s on 16 vCPUs (AMD EPYC).", "Our DFT code, r²SCAN single point with density of states (38 atoms, 32 k-points, 256-point k-mesh for the density of states): 27 s on 16 vCPUs (AMD EPYC).", "Our DFT code, r²SCAN+SOC single point with density of states (38 atoms, 32 k-points, 256-point k-mesh for the density of states): 78 s on 16 vCPUs (AMD EPYC).", "Together these used 2.6 vCPU-hours."]}}